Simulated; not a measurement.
{"formula": "MnCO3", "space_group": "P2/c", "property": "band gap", "method": {"name": "HSE06, without phonons or spin–orbit coupling", "program": "dft", "known_error": "We have no test on such salts of divalent manganese, and in our tests on ten ionic halides without moments, to which it gave 4 to 6 eV, HSE06 was 1.1 to 2.6 eV narrower than the measured band gap."}, "notes": ["Whether the gap is direct is judged in the zone of the magnetic cell, which is twice as large as the crystal's primitive cell and folds its bands.", "Excitations within a partly filled d shell can absorb light far below this gap.", "The remaining notes are on the crystal's structure and ground state.", "A real form can lie above another if it is made at high pressure or temperature. DFT can also misrank two forms, as r²SCAN puts rutile above anatase, and hcp Co above bcc.", "r²SCAN+U can choose the wrong magnetic order, or give one to a crystal that really has none."], "values": {"band_gap_eV": 5.27, "gap_type": "indirect", "least_direct_gap_eV": 5.37, "sizes_of_the_largest_moments_within_atomic_spheres_μB": {"Mn": 4.29}}, "measured": ["Measured on MnCO3 (calcite, R-3c): ordered moment 5 μB (for Mn)."], "structure": {"cell": {"a": 3.81, "b": 4.796, "c": 6.105, "beta": 106.09}, "sites": [["Mn", "2e", 0, 0.1864, 0.25], ["C", "2f", 0.5, 0.6859, 0.25], ["O", "2f", 0.5, 0.4174, 0.25], ["O", "4g", 0.2365, 0.1789, 0.6158]], "relaxed_in": "r²SCAN+U (U = 1.7 eV on Mn)", "starting_structure": "a calculated one from the Materials Project"}, "ground_state": {"method": "r²SCAN+U", "program": "dft", "energy_above_hull_meV_per_atom": 35, "band_gap_eV": 4.21, "magnetic_order": "antiferromagnetic"}, "notes_on_the_results": {"notes": ["The remaining notes are on the crystal's structure and ground state.", "The crystal's relaxation began in space group P-1 with 10 atoms in the primitive cell, and ended within 0.03 Å of the higher symmetry of space group P2/c.", "The crystal lies 35 meV per atom above another structure of this formula, a measured one (COD 2101387) in space group R-3c."]}, "run_times": {"this_property": ["HSE06 single point with band energies (20 atoms, 24 k-points, bands at 7 k-points, spin-polarised): 34 s on 16 vCPUs (AMD EPYC)."]}}